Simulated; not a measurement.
{"title": "The residual resistivity of Cu (fcc) with Ru on sites of Cu, 12.0 for each 100 of all its sites", "composition, at.%": {"Cu": 88.0, "Ru": 12.0}, "the perfect crystal": "Cu (fcc), Fm-3m (225)", "series": ["The residual resistivity of Cu (fcc) with Ru on sites of Cu", "The residual resistivity of Cu (fcc) with defects, about 12 for each 100 of all the crystal's sites", "The residual resistivity of metals with Ru on sites of the host, about 12 for each 100 of all the crystal's sites"], "method": "The Kubo–Greenwood formula, summed by our own script on the levels and velocities of plane-wave PAW DFT in VASP 6.6.1, in r²SCAN, PBEsol and LDA, all on structures that PBEsol relaxed at 400 eV on 2×2×2 k-points. Each method has one self-consistent run on each cell, on 8 other inequivalent k-points, at 400 eV, with a Gaussian smearing of 0.1 eV and the PBE PAW datasets Cu and Ru. The runs have no spin, and no moments were tried. A periodic cell conducts perfectly by itself, so each one's conductivity, as a mean over directions, was summed with an added scattering rate η of 0.1 to 0.5 eV (a Lorentzian's half width), and fitted to 1/(ρ + aη) + cη. The result is the cells' mean ρ, and the extrapolation is our own. The atoms are at rest, so it leaves out phonons, as well as grain boundaries, surfaces, spin–orbit coupling and localisation beyond the cell.", "structures found by": "Three supercells of different shapes each had 208 Cu sites. In each, 25 random Cu atoms were replaced by Ru. Each cell was shaken and relaxed on the learned potential PET-MAD, and PBEsol then relaxed its atoms and its cell. The disorder is frozen in, and wasn't annealed. We didn't calculate whether the crystal would hold so much, or would hold it in this form, so a real film may instead have other defects, clusters or a second phase.", "our tests": "We compared about 680 of our results with about 3 defects for each 100 sites, in PBEsol, with the dilute limit by another method and program, which they needn't match exactly. In hosts with ample carriers, about 530 defects with no spin gave a median of 0.99 times that limit, with four fifths between 0.78 and 1.22 times, and all between 0.3 and 2.5. Another 70 weak scatterers, whose limit is under 5 µΩ·cm, gave 0.8 to 2.3 times, and 34 that were run with spin 0.2 to 1.9. In semimetals and other hosts with few carriers, 46 gave 0.1 to 3.3 times. That leaves out the cases that we call unresolved and ten whose guests lay in another place, and no larger amount was compared. The functionals share these errors, so their spread is no bound on them.", "lab check": "This method narrowly passed its lab check on crystals. r²SCAN (or PBEsol, for three with moments) was off by a factor of 1.32 on average, where our limit for passing is 1.35, against the measured residual resistivities of 21 crystals with 2 to 26% of vacancies or solutes. It gave 0.6 to 1.3 times the measured value, but 3.5 times for one nitride whose perfect crystal is unstable. It put in the right order all ten pairs that differ only in amount, and whose measured values differ by over 20%. None had interstitials or exchanged atoms, and none was of NiAl, TiN, Ru, Mo, Rh or Ir.", "results": {"r²SCAN": {"the residual resistivity, in µΩ·cm": 110, "the same from each cell alone, µΩ·cm": [105, 107, 118], "the same from η of 0.2 to 0.6 eV, µΩ·cm": 110, "the same for the perfect crystal, which should give zero, µΩ·cm": 0.0, "states at the Fermi level, per eV and atom": 0.49, "the perfect crystal's states there": 0.29}, "PBEsol": {"the residual resistivity, in µΩ·cm": 109, "the same from each cell alone, µΩ·cm": [104, 106, 116], "the same from η of 0.2 to 0.6 eV, µΩ·cm": 109, "the same for the perfect crystal, which should give zero, µΩ·cm": 0.0, "states at the Fermi level, per eV and atom": 0.53, "the perfect crystal's states there": 0.31}, "LDA": {"the residual resistivity, in µΩ·cm": 109, "the same from each cell alone, µΩ·cm": [104, 106, 116], "the same from η of 0.2 to 0.6 eV, µΩ·cm": 108, "the same for the perfect crystal, which should give zero, µΩ·cm": 0.0, "states at the Fermi level, per eV and atom": 0.53, "the perfect crystal's states there": 0.31}}, "the methods' range, as % of their mean": 1, "the resistivity over the number of defects for each 100 of all the sites, µΩ·cm": {"r²SCAN": 9.2, "PBEsol": 9.1, "LDA": 9.1}, "each element's rough share of the states at the Fermi level within the atoms' spheres, in r²SCAN, %": {"Cu": 51, "Ru": 49}, "the relaxed cells, in PBEsol": {"density, g/cm³": 9.71, "the perfect crystal's density, g/cm³": 9.37, "swelling over the perfect crystal with as many sites, % by volume (unsure by 0.5 points or more)": 3.3, "the largest principal strain of any cell against the perfect crystal, at equal volumes, % (unsure by up to 2 points)": 0.5, "rms move of the atoms from their sites, Å": 0.05, "shortest and typical distance from an atom of the first element to the nearest of the second, Å": {"Ru–Ru": [2.39, 2.47], "Ru–Cu": [2.5, 2.54], "Cu–Cu": [2.46, 2.5]}}, "the first cell": {"vectors, Å": [[3.62, -8.98, 8.994], [3.615, -7.169, -10.777], [12.633, 5.371, -0.003]], "atoms, Å": [["Cu", 16.28, -3.61, -8.95], ["Cu", 16.21, -5.42, -7.18], ["Cu", 16.26, -7.19, -5.39], ["Cu", 14.4, -10.71, -3.58], ["Cu", 16.24, -8.96, -3.6], ["Cu", 18.07, -7.19, -3.59], ["Cu", 16.28, -10.75, -1.81], ["Cu", 10.82, -5.39, -8.97], ["Cu", 12.73, -3.65, -8.96], ["Cu", 14.47, -1.81, -8.96], ["Cu", 9.04, -8.96, -7.2], ["Cu", 10.83, -7.17, -7.19], ["Cu", 12.65, -5.4, -7.16], ["Cu", 14.45, -3.61, -7.16], ["Cu", 9.06, -10.77, -5.4], ["Cu", 10.83, -8.96, -5.41], ["Cu", 12.63, -7.2, -5.4], ["Cu", 14.43, -5.43, -5.38], ["Cu", 16.14, -3.6, -5.33], ["Cu", 9.05, -12.54, -3.6], ["Cu", 10.83, -10.74, -3.61], ["Cu", 12.61, -8.95, -3.6], ["Cu", 14.43, -7.21, -3.6], ["Cu", 16.24, -5.42, -3.6], ["Cu", 9.01, -14.36, -1.85], ["Cu", 10.85, -12.53, -1.84], ["Cu", 12.59, -10.71, -1.79], ["Cu", 14.45, -8.95, -1.79], ["Cu", 16.26, -7.19, -1.79], ["Cu", 16.25, -9.0, 0.0], ["Cu", 18.06, -7.19, 0.01], ["Cu", 5.39, -7.19, -8.99], ["Cu", 8.94, -3.6, -8.97], ["Cu", 7.24, -7.17, -7.17], ["Cu", 9.03, -5.37, -7.18], ["Cu", 12.7, -1.78, -7.18], ["Cu", 14.44, 0.0, -7.2], ["Cu", 7.34, -8.96, -5.34], ["Cu", 9.07, -7.18, -5.4], ["Cu", 10.85, -5.42, -5.38], ["Cu", 12.66, -3.6, -5.38], ["Cu", 14.43, -1.79, -5.37], ["Cu", 7.25, -10.78, -3.6], ["Cu", 9.07, -8.96, -3.59], ["Cu", 10.84, -7.19, -3.59], ["Cu", 12.62, -5.42, -3.61], ["Cu", 14.4, -3.61, -3.58], ["Cu", 7.25, -12.53, -1.79], ["Cu", 9.06, -10.76, -1.79], ["Cu", 10.82, -8.96, -1.77], ["Cu", 12.62, -7.22, -1.78], ["Cu", 16.23, -3.63, -1.79], ["Cu", 7.23, -14.36, 0.02], ["Cu", 10.84, -10.73, 0.02], ["Cu", 12.66, -8.99, 0.02], ["Cu", 14.45, -7.21, 0.01], ["Cu", 16.25, -5.39, 0.01], ["Cu", 12.62, -10.75, 1.82], ["Cu", 14.48, -8.97, 1.81], ["Cu", 16.25, -7.18, 1.76], ["Cu", 3.56, -7.17, -7.17], ["Cu", 5.38, -5.39, -7.15], ["Cu", 7.23, -3.57, -7.12], ["Cu", 7.25, -5.39, -5.4], ["Cu", 9.07, -3.59, -5.39], ["Cu", 10.88, -1.78, -5.37], ["Cu", 12.64, 0.01, -5.39], ["Cu", 5.41, -8.99, -3.56], ["Cu", 7.27, -7.18, -3.57], ["Cu", 9.07, -5.41, -3.61], ["Cu", 10.85, -3.62, -3.6], ["Cu", 12.66, -1.8, -3.6], ["Cu", 14.42, 0.0, -3.58], ["Cu", 5.41, -10.79, -1.79], ["Cu", 9.07, -7.17, -1.78], ["Cu", 10.87, -5.42, -1.78], ["Cu", 12.61, -3.6, -1.79], ["Cu", 14.39, -1.83, -1.79], ["Cu", 7.22, -10.76, 0.02], ["Cu", 9.04, -8.97, 0.03], ["Cu", 10.84, -7.2, 0.03], ["Cu", 12.62, -5.4, 0.03], ["Cu", 14.41, -3.62, 0.03], ["Cu", 7.23, -12.54, 1.79], ["Cu", 9.04, -10.75, 1.81], ["Cu", 10.83, -8.97, 1.8], ["Cu", 12.67, -7.18, 1.77], ["Cu", 14.45, -5.4, 1.79], ["Cu", 16.24, -3.61, 1.81], ["Cu", 14.5, -7.17, 3.58], ["Cu", 16.24, -5.38, 3.58], ["Cu", 3.57, -5.36, -5.38], ["Cu", 5.4, -3.56, -5.4], ["Cu", 7.2, -1.77, -5.39], ["Cu", 3.55, -7.19, -3.54], ["Cu", 7.27, -3.61, -3.68], ["Cu", 9.06, -1.81, -3.63], ["Cu", 10.88, 0.01, -3.58], ["Cu", 12.64, 1.8, -3.57], ["Cu", 5.42, -7.2, -1.77], ["Cu", 7.27, -5.42, -1.77], ["Cu", 10.94, -1.79, -1.82], ["Cu", 12.67, 0.0, -1.78], ["Cu", 5.42, -8.99, 0.01], ["Cu", 7.23, -7.18, 0.03], ["Cu", 9.06, -5.41, 0.04], ["Cu", 10.88, -3.61, 0.04], ["Cu", 12.64, -1.81, 0.03], ["Cu", 14.43, -0.02, 0.02], ["Cu", 5.42, -10.74, 1.78], ["Cu", 7.23, -8.97, 1.8], ["Cu", 9.03, -7.19, 1.81], ["Cu", 10.84, -5.4, 1.81], ["Cu", 12.64, -3.6, 1.82], ["Cu", 14.43, -1.82, 1.82], ["Cu", 7.23, -10.74, 3.57], ["Cu", 9.03, -8.96, 3.58], ["Cu", 10.85, -7.19, 3.55], ["Cu", 12.66, -5.42, 3.55], ["Cu", 14.43, -3.61, 3.59], ["Cu", 12.67, -7.18, 5.38], ["Cu", 14.46, -5.42, 5.41], ["Cu", 3.57, -3.56, -3.61], ["Cu", 5.36, -1.75, -3.65], ["Cu", 7.2, -0.02, -3.59], ["Cu", 3.55, -5.41, -1.79], ["Cu", 10.87, 1.77, -1.8], ["Cu", 12.68, 3.56, -1.8], ["Cu", 5.4, -5.39, 0.02], ["Cu", 7.2, -3.64, 0.07], ["Cu", 10.89, 0.01, 0.03], ["Cu", 12.68, 1.77, 0.02], ["Cu", 5.43, -7.19, 1.81], ["Cu", 7.22, -5.4, 1.81], ["Cu", 9.03, -3.6, 1.81], ["Cu", 10.85, -1.79, 1.81], ["Cu", 12.65, -0.02, 1.82], ["Cu", 5.44, -8.96, 3.58], ["Cu", 7.24, -7.18, 3.59], ["Cu", 9.0, -5.37, 3.55], ["Cu", 10.8, -3.58, 3.55], ["Cu", 12.63, -1.81, 3.6], ["Cu", 14.44, -0.04, 3.59], ["Cu", 5.44, -10.76, 5.4], ["Cu", 7.2, -8.97, 5.39], ["Cu", 14.45, -1.78, 5.39], ["Cu", 10.83, -7.21, 7.23], ["Cu", 12.64, -5.44, 7.23], ["Cu", 14.44, -3.61, 7.17], ["Cu", 1.82, -3.59, -1.78], ["Cu", 3.6, -1.79, -1.79], ["Cu", 5.37, 0.01, -1.8], ["Cu", 3.61, -3.59, 0.01], ["Cu", 5.37, -1.79, 0.04], ["Cu", 7.17, 0.01, 0.04], ["Cu", 9.02, 1.77, 0.03], ["Cu", 3.61, -5.38, 1.82], ["Cu", 5.41, -3.59, 1.8], ["Cu", 7.23, -1.8, 1.79], ["Cu", 9.03, 0.01, 1.83], ["Cu", 10.86, 1.76, 1.82], ["Cu", 3.62, -7.18, 3.58], ["Cu", 5.43, -5.4, 3.59], ["Cu", 7.21, -3.58, 3.57], ["Cu", 9.01, -1.79, 3.57], ["Cu", 10.82, -0.02, 3.6], ["Cu", 5.44, -7.16, 5.38], ["Cu", 7.21, -5.37, 5.39], ["Cu", 8.99, -3.56, 5.36], ["Cu", 10.81, -1.78, 5.37], ["Cu", 5.45, -8.99, 7.19], ["Cu", 7.22, -7.18, 7.18], ["Cu", 9.01, -5.34, 7.22], ["Cu", 1.82, -1.81, 0.02], ["Cu", 3.59, -0.01, 0.0], ["Cu", 5.38, 1.79, 0.0], ["Cu", 1.82, -3.61, 1.81], ["Cu", 3.59, -1.8, 1.82], ["Cu", 5.41, -0.01, 1.81], ["Cu", 3.67, -3.6, 3.58], ["Cu", 3.64, -5.38, 5.37], ["Cu", 3.64, -7.16, 7.17], ["Cu", 0.04, -0.02, -0.02], ["Ru", 14.43, -12.51, -1.74], ["Ru", 18.09, -8.99, -1.79], ["Ru", 14.44, -10.88, 0.01], ["Ru", 7.14, -5.36, -8.99], ["Ru", 5.42, -8.98, -7.07], ["Ru", 10.86, -3.55, -7.19], ["Ru", 5.44, -10.73, -5.41], ["Ru", 14.41, -5.42, -1.78], ["Ru", 9.09, -12.59, 0.01], ["Ru", 5.39, -7.17, -5.35], ["Ru", 7.25, -8.99, -1.79], ["Ru", 12.67, -8.96, 3.6], ["Ru", 5.41, -5.39, -3.56], ["Ru", 9.05, -3.58, -1.75], ["Ru", 16.27, -3.61, 5.4], ["Ru", 18.03, -7.15, 3.58], ["Ru", 5.43, -3.61, -1.86], ["Ru", 7.19, -1.87, -1.79], ["Ru", 9.03, -0.02, -1.77], ["Ru", 3.6, -7.19, 0.02], ["Ru", 9.06, -1.79, -0.05], ["Ru", 9.06, -7.13, 5.39], ["Ru", 10.82, -5.39, 5.39], ["Ru", 12.58, -3.63, 5.38], ["Ru", 10.87, 3.55, -0.01]]}, "run_times": ["relaxations with the learned potential PET-MAD, and not DFT, 4 runs (208 atoms): 23 to 42 s each on 4 vCPUs (AMD EPYC, Intel Xeon).", "PBEsol relaxation, in VASP, 4 runs (208 atoms): 903 to 4,894 s each on 32 vCPUs (Intel Xeon).", "r²SCAN single point with optical matrix elements, in VASP, 6 runs (208 atoms): 2,275 to 8,414 s each on 32 vCPUs (AMD EPYC, Intel Xeon).", "PBEsol single point with optical matrix elements, in VASP, 6 runs (208 atoms): 2,152 to 3,401 s each on 32 vCPUs (AMD EPYC, Intel Xeon).", "LDA single point with optical matrix elements, in VASP, 6 runs (208 atoms): 2,284 to 6,367 s each on 32 vCPUs (AMD EPYC, Intel Xeon)."]}